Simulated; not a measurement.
{"formula": "Y6AlSi2", "space_group": "Immm", "property": "electric field gradients and quadrupole couplings", "method": {"name": "r²SCAN", "program": "dft", "known_error": "In our tests on 74 crystals, none a known magnet or with a U, 83 quadrupole couplings lay typically 10% from the measured ones, but small ones can be far off, and in four salts with nearly degenerate d orbitals Fe's Mössbauer splittings were mostly 1.6 to 3 times too large."}, "notes": ["The gradients are for atoms at rest. Vzz is the tensor's principal value of largest size. A coupling is the size of eQVzz/h, for the isotope's tabulated quadrupole moment Q (Stone, IAEA, INDC(NDS)-0833, 2021). A site's number counts its element's sites in the structure's order.", "The gradients are those of the magnetic state, whose order, uneven filling of the orbitals or slight distortion can give a site a gradient or an asymmetry that the structure's symmetry forbids. Where it makes a site's atoms differ, the largest is given. An NQR line leaves out the hyperfine field of that order, which would split it."], "caution": "Some of these results are doubtful; see the notes after them.", "values": {"sites": {"Y1": {"Vzz_1e21_V_per_m2": -5.23, "asymmetry": 0.8}, "Y2": {"Vzz_1e21_V_per_m2": 4.03, "asymmetry": 0.4}, "Y3": {"Vzz_1e21_V_per_m2": -4.41, "asymmetry": 0.22}, "Al1": {"Vzz_1e21_V_per_m2": -0.93, "asymmetry": 0.5, "Vzz_axis": "along b", "isotope": "27Al", "quadrupole_coupling_size_MHz": 3.28, "highest_NQR_line_MHz": 0.941}, "Al2": {"Vzz_1e21_V_per_m2": -1.81, "asymmetry": 0.46, "Vzz_axis": "along c", "isotope": "27Al", "quadrupole_coupling_size_MHz": 6.43, "highest_NQR_line_MHz": 1.86}, "Si1": {"Vzz_1e21_V_per_m2": 3.82, "asymmetry": 0.35}, "Si2": {"Vzz_1e21_V_per_m2": -2.37, "asymmetry": 0.3}}}, "structure": {"cell": {"a": 9.509, "b": 9.657, "c": 10.226}, "sites": [["Y", "8l", 0, 0.1985, 0.2424], ["Y", "8m", 0.2959, 0, 0.3222], ["Y", "8n", 0.2715, 0.1804, 0], ["Al", "2a", 0, 0, 0], ["Al", "2c", 0.5, 0.5, 0], ["Si", "4g", 0, 0.3657, 0], ["Si", "4j", 0.5, 0, 0.1161]], "relaxed_in": "r²SCAN", "starting_structure": "a calculated one from the Alexandria database"}, "ground_state": {"method": "r²SCAN", "program": "dft", "energy_above_hull_meV_per_atom": 6, "magnetic_order": "ferromagnetic", "kind_of_order_is_decided_in_this_method": false}, "notes_on_the_results": {"notes": ["By Löwdin's projections, Al1's p orbital along the axis of Vzz holds 0.83 electrons, and the two across it 0.86 each on average; Al2's p orbital along the axis of Vzz holds 1.00 electrons, and the two across it 0.91 each on average. These counts move charge from anions to cations, so they compare only between sites with like neighbours, and to about 0.03 electron. In our tests an imbalance of under 0.2 electron followed the gradient poorly.", "At Y1, Y2, Y3, Si1 and Si2, a coarser mesh of k-points may change the gradient by up to a quarter, or by 0.04 × 10²¹ V/m² where it is small.", "Where the asymmetry is near 1, Vzz's sign and axis say little.", "The remaining notes are on the crystal's structure and ground state.", "DFT often gives a metal weak moments that the real one lacks, so this one's may not be real."]}, "run_times": {"this_property": ["r²SCAN single point with electric field gradients, 2 runs (18 atoms, spin-polarised): 53 s (192 k-points) and 2.0 min (500 k-points) on 16 vCPUs (AMD EPYC).", "r²SCAN single point (18 atoms, 192 k-points, spin-polarised): 75 s on 16 vCPUs (AMD EPYC).", "Together these used 67 vCPU-minutes."]}}